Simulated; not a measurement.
{"formula": "Y2Rh5P2", "space_group": "P4/mmm", "property": "electric field gradients and quadrupole couplings", "method": {"name": "r²SCAN", "program": "dft", "known_error": "In our tests on 74 crystals, 83 quadrupole couplings of various elements lay typically 10% from the measured ones, and within 25% four times in five, though small ones can be far off."}, "notes": ["The gradients are for atoms at rest. Vzz is the tensor's principal value of largest size. A site's number counts its element's sites in the structure's order."], "caution": "Some of these results are doubtful; see the notes after them.", "values": {"sites": {"Y1": {"Vzz_1e21_V_per_m2": -0.36, "asymmetry": 0.0}, "Y2": {"Vzz_1e21_V_per_m2": -9.54, "asymmetry": 0.0}, "Rh1": {"Vzz_1e21_V_per_m2": -7.64, "asymmetry": 0.0}, "Rh2": {"Vzz_1e21_V_per_m2": 2.71, "asymmetry": 0.41}, "P": {"Vzz_1e21_V_per_m2": 5.4, "asymmetry": 0.0, "Vzz_axis": "along c (towards a neighbouring P)"}}}, "structure": {"cell": {"a": 4.075, "c": 8.69}, "sites": [["Y", "1a", 0, 0, 0], ["Y", "1b", 0, 0, 0.5], ["Rh", "1c", 0.5, 0.5, 0], ["Rh", "4i", 0, 0.5, 0.2423], ["P", "2h", 0.5, 0.5, 0.3592]], "relaxed_in": "r²SCAN", "starting_structure": "a calculated one from the Alexandria database"}, "ground_state": {"method": "r²SCAN", "program": "dft", "energy_above_hull_meV_per_atom": 12, "magnetic_order": "none"}, "notes_on_the_results": {"notes": ["By Löwdin's projections, P's p orbital along the axis of Vzz holds 1.08 electrons, and the two across it 1.22 each on average. These counts move charge from anions to cations, so they compare only between sites with like neighbours, and to about 0.03 electron. In our tests an imbalance of under 0.2 electron followed the gradient poorly.", "At Y1, Y2, Rh1 and Rh2, a coarser mesh of k-points may change the gradient by up to a quarter, or by 0.04 × 10²¹ V/m² where it is small."]}, "run_times": {"this_property": ["r²SCAN single point with electric field gradients (9 atoms, 2,700 k-points): 15 s on 16 vCPUs (AMD EPYC).", "r²SCAN single point with electric field gradients (9 atoms, 1,210 k-points): 20 s on 4 vCPUs (AMD EPYC).", "r²SCAN single point (9 atoms, 576 k-points): 22 s on 4 vCPUs (AMD EPYC).", "Together these used 6.8 vCPU-minutes."]}}